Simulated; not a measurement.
{"formula": "Pt9CuIn2", "space_group": "P4/mmm", "property": "orbital make-up of the electronic states", "method": {"name": "r²SCAN, with Löwdin's projections of the states", "program": "our DFT code", "known_error": "In our tests on 61 crystals, our DFT code and VASP agreed within 0.05 eV on a centre and 1 point on a share nine times in ten, but another choice of orbitals often changes a share by 10 to 60% of itself, and typically moves a centre by 0.1 eV, or by 0.3 for an early metal's d and 0.7 for a metal's p."}, "notes": ["Our DFT code projects the states on free atoms' orbitals, made orthogonal by Löwdin's method, and our own script averages over energy, so counts and shares are approximate.", "A shell's centre is the mean energy of the middle 80% of its filled states, over all its element's atoms, and its marks are the means around their 10% and 90% points. Its count includes its share of the bonds, so a formally empty shell has one too.", "Energies are from the Fermi level, and states are counted down to −12 eV, or −17 for In 5s and In 5p. A shell may have gaps between its marks, so its centre is a mean and needn't be a level. Weight in a distant band can pull a mark far out, and the centre too.", "Densities of states are of both spins, and are converged to about 5%, except beside narrow peaks and in dips. Those at the Fermi level are averaged over about 0.1 eV, so beside a steep edge they take in its tail.", "The rest of the states lies in shells that aren't named, such as most elements' outer s, or in no orbital, as between the atoms. Most metals' empty p shells aren't projected on, so their neighbours' counts and shares take in part of that weight.", "These states are calculated without spin–orbit coupling, which would split In 5p and Pt 5d."], "structure": {"cell": {"a": 3.971, "c": 11.874}, "sites": [["Pt", "1a", 0, 0, 0], ["Pt", "2e", 0, 0.5, 0.5], ["Pt", "2g", 0, 0, 0.329], ["Pt", "4i", 0, 0.5, 0.157], ["Cu", "1c", 0.5, 0.5, 0], ["In", "2h", 0.5, 0.5, 0.3278]], "relaxed_in": "r²SCAN", "starting_structure": "a calculated one from the Alexandria database"}, "values": {"filled_shells": {"Pt 5d": {"electrons_per_atom": 9.0, "centre_eV": -3.24, "lower_mark_eV": -5.7, "upper_mark_eV": -0.9}, "Cu 3d": {"electrons_per_atom": 9.7, "centre_eV": -2.21, "lower_mark_eV": -4.0, "upper_mark_eV": -0.9}, "In 5s": {"electrons_per_atom": 1.1, "centre_eV": -6.72, "lower_mark_eV": -9.3, "upper_mark_eV": -0.8}, "In 5p": {"electrons_per_atom": 2.1, "centre_eV": -4.78, "lower_mark_eV": -7.7, "upper_mark_eV": -1.6}}, "states_at_the_fermi_level_per_eV_per_atom": 0.96, "mean_states_per_eV_per_atom_in_ranges_from_the_fermi_level": {"−1.5 to 0 eV": 1.12, "−0.3 to 0 eV": 0.9, "0 to 0.3 eV": 0.79, "0 to 1.5 eV": 0.32}, "shares_at_the_fermi_level_percent": {"Pt 5d": 75, "Cu 3d": 5, "In 5s": 4, "In 5p": 3, "the rest": 13}, "states_at_the_fermi_level_per_eV_per_atom_of_its_element": {"Pt 5d": 0.96, "Cu 3d": 0.55, "In 5s": 0.24, "In 5p": 0.15}}, "ground_state": {"method": "r²SCAN", "program": "our DFT code", "energy_above_hull_meV_per_atom": 23, "magnetic_order": "none"}, "notes_on_the_results": {"notes": ["Within 1.5 eV of the Fermi level the density of states, per eV and atom and averaged over about 0.1 eV, is highest (1.56) at −1.10 eV. Within 1.5 eV of the Fermi level it is lowest (0.077) at +1.15 eV."]}, "run_times": {"this_property": ["Our DFT code, r²SCAN single point with density of states (12 atoms, 243 k-points, 1,734-point k-mesh for the density of states): 24 s on 16 vCPUs (AMD EPYC)."]}}